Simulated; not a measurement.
{"formula": "AlPO4", "space_group": "P-1", "property": "effective masses", "method": {"name": "r²SCAN without spin–orbit coupling or phonons, as the bare bands' conductivity masses, averaged over each edge's carriers at 300 K", "program": "The DFT code and BoltzTraP2 26.3.1", "known_error": "We have no test on bands as narrow as its holes', whose masses depend strongly on the functional, and whose real carriers often hop as small polarons, while in our tests the electrons' masses of 12 semiconductors were 8% off HSE06's."}, "notes": ["A carrier's mass is the harmonic mean over directions.", "The distance to the next band is the least at one k-point, among the states within 0.1 eV of the edge.", "Coordinates of k are in the reciprocal axes of the conventional cell.", "The remaining notes are on the crystal's structure and ground state.", "The measured crystal that matches it was made under high pressure, and may be only metastable at normal pressure.", "A real form can lie above another if it is made at high pressure or temperature. DFT can also misrank two forms, as r²SCAN puts rutile above anatase, and hcp Co above bcc.", "The gap in r²SCAN is typically 20 to 30% too narrow, by our tests."], "caution": "The crystal's structure or ground state is in some doubt; see the notes after the results.", "structure": {"cell": {"a": 6.139, "b": 7.528, "c": 8.595, "alpha": 98.13, "beta": 104.67, "gamma": 102.09}, "sites": [["Al", "2i", 0.0172, 0.1995, 0.4795], ["Al", "2i", 0.238, 0.8102, 0.0812], ["Al", "2i", 0.4682, 0.3953, 0.7109], ["P", "2i", 0.0093, 0.5069, 0.7599], ["P", "2i", 0.2002, 0.0961, 0.8436], ["P", "2i", 0.4773, 0.1981, 0.3699], ["O", "2i", 0.0532, 0.3584, 0.345], ["O", "2i", 0.0621, 0.0315, 0.6551], ["O", "2i", 0.0671, 0.199, 0.9325], ["O", "2i", 0.1377, 0.3809, 0.6736], ["O", "2i", 0.1711, 0.593, 0.928], ["O", "2i", 0.2242, 0.6222, 0.2337], ["O", "2i", 0.2617, 0.9368, 0.9158], ["O", "2i", 0.2803, 0.8059, 0.5387], ["O", "2i", 0.3429, 0.0204, 0.2494], ["O", "2i", 0.3558, 0.2304, 0.5119], ["O", "2i", 0.4391, 0.2331, 0.8509], ["O", "2i", 0.4781, 0.366, 0.2879]], "relaxed_in": "r²SCAN", "starting_structure": "a measured one from the Crystallography Open Database"}, "values": {"electron_mass_mₑ": 0.5, "electron_masses_by_direction_mₑ": {"at 13° from [110]": 0.49, "across that direction": 0.51}, "electron_density_of_states_mass_mₑ": 0.5, "effective_density_of_conduction_states_at_300_K_per_cm3": 8.8e+18, "conduction_bottom_at": "Γ", "distance_to_the_next_conduction_band_eV": 1.74, "hole_mass_mₑ": 10, "hole_masses_by_direction_mₑ": {"at 21° from [1−11]": 7.2, "at 12° from the normal to the bc plane": 11, "at 18° from [011]": 16}, "hole_density_of_states_mass_mₑ": 11, "effective_density_of_valence_states_at_300_K_per_cm3": 8.9e+20, "valence_top_at": "near k = (0.33, 0.38, −0.02)", "distance_to_the_next_valence_band_eV": 0.0}, "ground_state": {"method": "r²SCAN", "program": "dft", "energy_above_hull_meV_per_atom": 39, "magnetic_order": "none"}, "notes_on_the_results": {"notes": ["The remaining notes are on the crystal's structure and ground state.", "The crystal lies 39 meV per atom above another structure of this formula, a measured one (COD 9010367) in space group P3_121."]}, "run_times": {"this_property": ["r²SCAN single point with band energies, 6 runs (36 atoms, 36 k-points): from 6 s (bands at 1 k-point) to 45 s (bands at 300 k-points) on 16 vCPUs, summing to 2.5 min.", "BoltzTraP2, band interpolation and Boltzmann transport (36 atoms, 8 bands, 594 irreducible k-points): 8 s on 4 vCPUs (AMD EPYC).", "Together these used 41 vCPU-minutes."]}}